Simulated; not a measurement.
{"formula": "Ba2BiTaS6", "space_group": "C2/m", "property": "orbital make-up of the electronic states", "method": {"name": "r²SCAN+rVV10, with Löwdin's projections of the states", "program": "our DFT code", "known_error": "In our tests on 61 crystals, our DFT code and VASP agreed within 0.05 eV on a centre and 1 point on a share nine times in ten, but another choice of orbitals often changes a share by 10 to 60% of itself, and typically moves a centre by 0.1 eV, or by 0.3 for an early metal's d and 0.7 for a metal's p."}, "notes": ["Our DFT code projects the states on free atoms' orbitals, made orthogonal by Löwdin's method, and our own script averages over energy, so counts and shares are approximate.", "A shell's centre is the mean energy of the middle 80% of its filled states, over all its element's atoms, and its marks are the means around their 10% and 90% points. Its count includes its share of the bonds, so a formally empty shell has one too.", "Energies are from the valence-band top, and states are counted down to −17 eV. A shell may have gaps between its marks, so its centre is a mean and needn't be a level. Weight in a distant band can pull a mark far out, and the centre too.", "The shares of the highest filled and the lowest empty state are means over any states that are degenerate with them. Those within 0.3 eV can differ, since a flatter band nearby can outweigh that state.", "The rest of the states lies in shells that aren't named, such as most elements' outer s, or in no orbital, as between the atoms. Most metals' empty p shells aren't projected on, so their neighbours' counts and shares take in part of that weight.", "The empty d shell of Ba is projected on for the shares, and not for the counts.", "The d shell of Ba is wide enough to take in part of the neighbours' states, so its weight in the filled states can be too high.", "These states are calculated without spin–orbit coupling, which would split Ba 5p, Bi 6p and Ta 5d.", "The remaining notes are on the crystal's structure and ground state.", "Without spin–orbit coupling, the gap in r²SCAN+rVV10 of a compound of Pb, Bi or Po can be far wider than the real one, as it is in PbTe and Bi₂Te₃.", "With spin–orbit coupling a gap in r²SCAN+rVV10 is usually too narrow, so it needn't be nearer the real one than the gap without."], "structure": {"cell": {"a": 12.243, "b": 7.054, "c": 7.321, "beta": 125.02}, "sites": [["Ba", "4i", 0.2472, 0, 0.7376], ["Bi", "2a", 0, 0, 0], ["Ta", "2d", 0, 0.5, 0.5], ["S", "4i", 0.2672, 0, 0.1805], ["S", "8j", 0.0498, 0.2592, 0.3184]], "relaxed_in": "r²SCAN+rVV10", "starting_structure": "a calculated one from the Open Quantum Materials Database"}, "values": {"filled_shells": {"Ba 5p": {"electrons_per_atom": 6.0, "centre_eV": -12.2, "lower_mark_eV": -12.9, "upper_mark_eV": -11.4}, "Bi 6s": {"electrons_per_atom": 1.9, "centre_eV": -9.97, "lower_mark_eV": -13.7, "upper_mark_eV": -1.6}, "Bi 6p": {"electrons_per_atom": 2.1, "centre_eV": null, "lower_mark_eV": null, "upper_mark_eV": -1.7}, "Ta 5d": {"electrons_per_atom": 3.5, "centre_eV": null, "lower_mark_eV": null, "upper_mark_eV": -1.9}, "S 3p": {"electrons_per_atom": 4.9, "centre_eV": -2.02, "lower_mark_eV": -4.3, "upper_mark_eV": -0.5}}, "shares_within_0.3_eV_of_the_valence_band_top_percent": {"S 3p": 86, "Bi 6s": 6, "Ba 5d": 4, "Ta 5d": 2, "the rest": 3}, "shares_within_0.3_eV_of_the_conduction_band_bottom_percent": {"Ta 5d": 53, "Bi 6p": 21, "S 3p": 13, "Ba 5d": 3, "the rest": 10}, "shares_of_the_highest_filled_state_percent": {"S 3p": 84, "Bi 6s": 10, "Ba 5d": 3, "the rest": 3}, "shares_of_the_lowest_empty_state_percent": {"Ta 5d": 58, "Bi 6p": 23, "S 3p": 6, "Ba 5d": 2, "the rest": 11}}, "ground_state": {"method": "r²SCAN+rVV10", "program": "our DFT code", "energy_above_hull_meV_per_atom": 82, "magnetic_order": "none"}, "notes_on_the_results": {"notes": ["Part of Bi 6p lies far down, among the s bands, which pull its lower mark down to −12.3 eV, and can pull its centre too, which comes out at −5.20 eV, so neither is given as a value.", "Part of Ta 5d lies far down, among the s bands, which pull its lower mark down to −10.4 eV, and can pull its centre too, which comes out at −3.81 eV, so neither is given as a value.", "The highest energy at which Ba 5p holds most of the states is −12.00 eV, with no empty range between that and the next filled states."]}, "run_times": {"this_property": ["Our DFT code, r²SCAN+rVV10 single point with density of states, 2 runs (10 atoms, 5×5×5 k-mesh, 11×11×11 k-mesh for the density of states): 40 to 43 s each on 16 vCPUs (AMD EPYC).", "Of these, the runs added for the analysis of the shells (methods run: r²SCAN+rVV10) used 11 vCPU-minutes.", "Of these, the runs added for the analysis of the band edges (methods run: r²SCAN+rVV10) used 11 vCPU-minutes.", "A calculation may also rest on runs that weren't added for it."]}}